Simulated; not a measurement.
{"formula": "Th9PaO20", "space_group": "P-1", "property": "magnetic ground state among collinear orders", "method": {"name": "r²SCAN", "program": "dft", "known_error": "On compounds of Ce, Yb and the actinides in our tests, it told rightly whether a magnet has a net moment or is an antiferromagnet in 29 of 41, and gave moments to 30 of 43 that have no magnetic order. Its competing phases and elements may have used any of our builds. Put on one zero, their energies agreed within 0.13 meV per atom in nine of ten, but about one magnetic run in fifty ended in another state."}, "notes": ["The moments are spins alone, and a site's is that within a sphere whose radius is about 0.4 of its atom's shortest bond.", "The values with spin–orbit coupling rest on a further run, with no atom moved and the spins started along c. All the others leave it out.", "Few compounds of Pa have been made, so a missing competing phase is likelier than usual.", "A partly filled 5f shell has several states in r²SCAN, and a calculation can end in one that is up to 0.1 eV per atom above the lowest, with another gap and another ranking of the magnetic orders.", "The moments on protactinium are the spins alone, without the orbital moment, which opposes the spin and is usually as large or larger. The real moments on protactinium, and their order, may be quite different, or they may vanish.", "r²SCAN puts the filled 5f levels of protactinium too high and the empty ones too low, so the real gap may be much wider than r²SCAN's, as it was by 1.5 to 2 eV in our tests of three dioxides.", "With spin–orbit coupling a gap in r²SCAN is usually too narrow, so it needn't be nearer the real one than the gap without."], "caution": "Some of these results are doubtful; see the notes after them.", "structure": {"cell": {"a": 6.853, "b": 7.909, "c": 8.842, "alpha": 103.08, "beta": 97.5, "gamma": 106.7}, "sites": [["Th", "1a", 0, 0, 0], ["Th", "2i", 0.1992, 0.3994, 0.3994], ["Th", "2i", 0.1997, 0.8992, 0.3992], ["Th", "2i", 0.4006, 0.3012, 0.801], ["Th", "2i", 0.3994, 0.7997, 0.8004], ["Pa", "1c", 0, 0.5, 0], ["O", "2i", 0.0509, 0.2298, 0.854], ["O", "2i", 0.0517, 0.7244, 0.8499], ["O", "2i", 0.1509, 0.6751, 0.5485], ["O", "2i", 0.1494, 0.1748, 0.5508], ["O", "2i", 0.2467, 0.6211, 0.2452], ["O", "2i", 0.2484, 0.1239, 0.25], ["O", "2i", 0.3491, 0.5756, 0.9495], ["O", "2i", 0.3494, 0.0753, 0.9498], ["O", "2i", 0.451, 0.0262, 0.6499], ["O", "2i", 0.451, 0.5249, 0.6498]], "relaxed_in": "r²SCAN", "starting_structure": "a guess, made by putting other elements into another crystal's structure, and relaxing or resizing it with learned potentials"}, "values": {"magnetic_order": "ferromagnetic", "kind_of_order_is_decided_in_this_method": false, "net_moment_μB_per_formula_unit": 1.0, "magnetisation_T": 0.027, "site_moments_μB": {"Pa": 0.76}, "with_spin_orbit": {"sizes_of_spin_moments_μB": {"Pa": 0.67}, "net_spin_moment_μB_per_formula_unit": 0.91}, "without_it_on_the_same_k_points": {"sizes_of_spin_moments_μB": {"Pa": 0.76}, "net_spin_moment_μB_per_formula_unit": 1.0}, "list_of_orders": [{"order": "parallel spins", "energy_meV_per_magnetic_atom": 0}, {"order": "spins opposed in none of the Pa–Pa pairs at 6.85 Å, none at 7.91 Å and all at 8.84 Å", "energy_meV_per_magnetic_atom": 0.0}, {"order": "spins opposed in all of the Pa–Pa pairs at 6.85 Å, none at 7.91 Å and none at 8.84 Å", "energy_meV_per_magnetic_atom": 0.1}, {"order": "spins opposed in all of the Pa–Pa pairs at 6.85 Å, none at 7.91 Å and all at 8.84 Å", "energy_meV_per_magnetic_atom": 0.1}]}, "ground_state": {"method": "r²SCAN", "program": "dft", "energy_above_hull_meV_per_atom": 5}, "notes_on_the_results": {"notes": ["By their coarse meshes of k-points, the list's energies can be several meV off.", "The lowest orders that were compared lie within 1 meV per magnetic atom of each other, so in this method the crystal would order only below about 10 K, if at all, unless other pairs of spins couple more strongly.", "The magnetic order is undecided, since the lowest states are too close to rank with confidence. One of them has opposed spins and no net moment, and the values are for another.", "This is the lowest state found from nine collinear starts. The list's distances and energies, per Pa, are from rougher runs with fewer k-points, on the structure relaxed from parallel spins. With the full k-points, and relaxed only where that promised a gain, the best other state lies within 0.1 meV per Pa of it. The list leaves out further states, from +0.1 up."]}}